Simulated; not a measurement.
{"formula": "Sc6AsSe3", "space_group": "P2_1/m", "property": "Bader charges", "method": {"name": "r²SCAN, with Bader's analysis of the density", "program": "our DFT code", "known_error": "In our tests on over 100 crystals, our DFT code's and VASP's mean charges of an element differed by 0.01 e in the median, and by about 0.3 e at most, in perchlorates, where our DFT code's match a calculation with all the electrons."}, "notes": ["Sites are numbered by element in the order of the structure's list, and are given only where an element's atoms differ by 0.05 e or more.", "A Bader charge is not an oxidation state: in a salt it's usually smaller, and in an alloy it also counts how the atoms share the space.", "Our own script averages the atoms' charges, and gives any maximum of the density on a bond between two like atoms of a non-metal or metalloid to those atoms.", "Electrons between the atoms, as in an electride, count as an atom's unless the density has a maximum there."], "caution": "The crystal's structure or ground state is in some doubt; see the notes after the results.", "values": {"mean_charges_e": {"Sc": 1.22, "As": -2.12, "Se": -1.73}, "charges_of_unlike_sites_e": {"Sc1": 1.37, "Sc2": 1.42, "Sc3": 1.13, "Sc4": 1.35, "Sc5": 0.82, "Sc6": 1.21, "Se1": -1.77, "Se2": -1.79, "Se3": -1.62}, "mean_basin_volumes_Å3": {"Sc": 15.6, "As": 31.1, "Se": 30.2}}, "structure": {"cell": {"a": 11.179, "b": 3.748, "c": 11.321, "beta": 114.77}, "sites": [["Sc", "2e", 0.035, 0.25, 0.368], ["Sc", "2e", 0.1037, 0.25, 0.9341], ["Sc", "2e", 0.2472, 0.25, 0.7411], ["Sc", "2e", 0.4605, 0.25, 0.0923], ["Sc", "2e", 0.5938, 0.25, 0.4498], ["Sc", "2e", 0.7269, 0.25, 0.7909], ["As", "2e", 0.7097, 0.25, 0.0651], ["Se", "2e", 0.0864, 0.25, 0.1624], ["Se", "2e", 0.4732, 0.25, 0.7263], ["Se", "2e", 0.8388, 0.25, 0.4516]], "relaxed_in": "r²SCAN", "starting_structure": "a calculated one from the Alexandria database"}, "ground_state": {"method": "r²SCAN", "program": "our DFT code", "energy_above_hull_meV_per_atom": 88, "magnetic_order": "none"}, "notes_on_the_results": {"notes": ["The remaining notes are on the crystal's structure and ground state.", "Started from a learned potential's guess instead, DFT relaxes the crystal into another form, with space group P2_1/m and 21.12 Å³ per atom, which is 10 meV per atom lower, and which the energy above the hull doesn't count."]}, "run_times": {"this_property": ["Our DFT code, r²SCAN single point with Bader charges (20 atoms, 210 k-points): 37 s on 16 vCPUs (AMD EPYC)."]}}